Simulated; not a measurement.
{"formula": "RbMgF3", "space_group": "P6_3/mmc", "property": "large polarons", "method": {"name": "r²SCAN, by Fröhlich's model and Feynman's solution of it, from the band masses, the Born charges and the vibrations at Γ", "program": "dft", "known_error": "In our tests on six simple semiconductors and halides, the electrons' coupling lay within 20% of the value that follows from measurements in five (listed by Devreese, arXiv:cond-mat/0004497) and was half of it in CuCl (whose measured phonon we took from memory), and holes, edges of d or f bands and compounds of Pb, Bi or Po weren't tested."}, "notes": ["Masses are in electron masses, at the polar phonons' energy from each band edge, and α is the Fröhlich coupling. The model leaves out short-range forces, which can trap a carrier whatever its α.", "The remaining notes are on the crystal's structure and ground state.", "The gap of a halide in r²SCAN is typically 25 to 35% too narrow, by our tests."], "values": {"electron_frohlich_coupling": 3.71, "electron_polaron_binding_meV": 183, "electron_polaron_mass_m_e": 1.1, "hole_frohlich_coupling": null, "hole_polaron_binding_meV": null, "hole_polaron_mass_m_e": null, "mean_longitudinal_polar_phonon_meV": 47}, "structure": {"cell": {"a": 5.827, "c": 14.191}, "sites": [["Rb", "2b", 0, 0, 0.25], ["Rb", "4f", "1/3", "2/3", 0.0977], ["Mg", "2a", 0, 0, 0], ["Mg", "4f", "1/3", "2/3", 0.6528], ["F", "6h", 0.5202, 0.0404, 0.25], ["F", "12k", 0.1659, 0.3318, 0.5797]], "relaxed_in": "r²SCAN", "starting_structure": "a calculated one from the Materials Project"}, "ground_state": {"method": "r²SCAN", "program": "dft", "energy_above_hull_meV_per_atom": 0, "magnetic_order": "none"}, "notes_on_the_results": {"notes": ["ε∞ is 2.09 and ε₀ is 5.77, and 1/ε∞ − 1/ε₀, as a mean over directions, is 0.304. The longitudinal polar modes that screen most lie between 20 and 66 meV. One mean stands for them only roughly.", "Electrons, at Γ: the conductivity mass is 0.48, and α uses ⟨√m⟩² = 0.48. Summed over the polar modes, α is 3.71, and with a mean phonon of 47 meV the length √(ħ/2mω) is 13.0 Å. The polaron is bound by 183 meV, and its mass is 1.1.", "Holes, at Γ: the conductivity mass is 7.5, and α uses ⟨√m⟩² = 8.7. Summed over the polar modes, α is 15.83, and with a mean phonon of 47 meV the length √(ħ/2mω) is 3.1 Å. The polaron is bound by 1380 meV, and its mass is 18000. With the band's anisotropy, the coupling is taken to add to the polaron's mass as α = 19.16 would in a round band. The polaron's binding and mass are unsure, since so strongly coupled a carrier may well trap itself and hop, which a large polaron's model doesn't describe. None of these numbers for the holes counts as a value, since their band is so far from a parabola that the fitted conductivity mass may be far too light."]}, "run_times": {"this_property": ["r²SCAN DFPT Γ-point phonons, permittivity and Born charges with their ground state (30 atoms, 32 k-points, further k-points of its own for the field's response): 47 s on 16 vCPUs (AMD EPYC).", "r²SCAN single point with band energies (30 atoms, 32 k-points, bands at 42 k-points): 10 s on 16 vCPUs (AMD EPYC).", "Together these used 15 vCPU-minutes."]}}